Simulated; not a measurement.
{"formula": "KAg2SbS4", "space_group": "I-42m", "property": "relaxed structure and ground state", "method": {"name": "PBE0", "program": "dft", "in_general": "The crystal is relaxed with density functional theory in a plane-wave PAW code, using PBE0, a hybrid functional with a quarter of exact exchange, with spin. DFT starts from a learned potential's guess (PET-MAD or PET-OMat) where that lies near the starting structure, and from the starting structure too where the guess goes far. A few collinear magnetic orders are tried wherever a moment survives, and the relaxation keeps the starting symmetry unless such an order lowers it. All this is at 0 K, for perfectly ordered crystals, without zero-point energy, spin–orbit coupling, a Hubbard U or long-range dispersion forces. Here r²SCAN relaxes each crystal first and searches its magnetic orders. PBE0 then relaxes it again on a coarser k-mesh, and its energy is corrected to the usual mesh by the change that r²SCAN shows between the two. In HSE06, where we tested it, that leaves an error of about 2 meV per atom in an insulator, and up to 20 in a metal. Where both functionals give a crystal no moments and a gap of over 0.15 eV, and r²SCAN shows that the coarser mesh displaces its structure, that is corrected in the same way."}, "structure": {"cell": {"a": 6.814, "c": 8.989}, "sites": [["K", "2a", 0, 0, 0], ["Ag", "4d", 0, 0.5, 0.25], ["Sb", "2b", 0, 0, 0.5], ["S", "8i", 0.1987, 0.1987, 0.3503]], "relaxed_in": "PBE0", "starting_structure": "a measured one from the Crystallography Open Database", "before_relaxation": {"space_group": "I-42m", "cell": {"a": 6.886, "c": 8.438}, "sites": [["K", "2a", 0, 0, 0], ["Ag", "4d", 0, 0.5, 0.25], ["Sb", "2b", 0, 0, 0.5], ["S", "8i", 0.199, 0.199, 0.342]]}}, "values": {"volume_Å3_per_atom": 26.09, "density_g_per_cm3": 4.02, "formation_energy_eV_per_atom": -0.486, "band_gap_eV": 2.38, "least_direct_gap_eV": 3.05, "magnetic_order": "none"}, "measured": ["Measured at an unlisted temperature: a = 6.886 Å and c = 8.438 Å (Schimek et al., Journal of Solid State Chemistry, 1996; COD 1509659). The relaxed volume is 4.3% larger. In the measured cell, the relaxed fractional coordinates put every atom within 0.07 Å of its measured place."], "notes_on_the_results": {"notes": ["Relaxed KAg₂SbS₄: space group I-42m, 8 atoms in the primitive cell, 26.09 Å³ per atom, 4.02 g/cm³", "Neighbours: K has 8 S (4 at 3.20 and 4 at 3.69 Å) [distorted KS₈ triangular dodecahedron]. Ag has 4 S at 2.62 Å [AgS₄, with angles of 97 and 140°]. Sb has 4 S at 2.34 Å [SbS₄ tetrahedron]. S has 1 Sb at 2.34 Å, 2 Ag at 2.62 Å and 2 K at 3.20 and 3.69 Å.", "Formation energy: −0.486 eV per atom, from bcc K (space group Im-3m), fcc Ag (space group Fm-3m), rhombohedral Sb (space group R-3m) and orthorhombic S₈ (space group Fddd).", "Magnetism: no moments. No lower state with moments came from a search in r²SCAN, or from a start with high spins in PBE0.", "r²SCAN had relaxed the crystal to 25.39 Å³ per atom.", "Band gap (PBE0): 2.38 eV, indirect, from the zone-boundary point k = (0, 0, 1) to Γ. The least direct gap is 3.05 eV, at Γ. On this structure r²SCAN's gap is 1.02 eV, and its least direct gap is 1.68 eV. Here k is in the reciprocal axes of the conventional cell."]}, "run_times": {"this_calculation": ["r²SCAN single point, 5 runs (8 atoms): from 11 s (75 k-points) to 22 s (6×6×6 k-mesh) on 4 vCPUs (Intel Xeon), summing to 79 s.", "r²SCAN relaxation, 2 runs (8 atoms): 18 s (75 k-points, 6 steps) and 20 s (5×5×5 k-mesh, 2 steps) on 4 vCPUs (Intel Xeon).", "PBE0 single point, 2 runs (8 atoms, 75 k-points): 22 s and 46 s (spin-polarised) on 16 vCPUs (AMD EPYC).", "PBE0 single point, 2 runs (8 atoms, 75 k-points): 36 s and 65 s (spin-polarised) on 16 vCPUs (AMD EPYC).", "PBEsol+U single point (8 atoms, 16 k-points, spin-polarised): 8 s on 4 vCPUs (Intel Xeon).", "PBE0 relaxation (8 atoms, 75 k-points, 6 steps): 54 s on 16 vCPUs (AMD EPYC).", "r²SCAN single point with band energies, 2 runs (8 atoms, 75 k-points): 9 s (bands at 12 k-points) and 28 s (bands at 59 k-points) on 4 vCPUs (Intel Xeon).", "PBE0 single point with band energies (8 atoms, 75 k-points, bands at 2 k-points): 28 s on 16 vCPUs (AMD EPYC).", "Together these used 78 vCPU-minutes."]}}